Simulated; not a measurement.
{"formula": "YFeW2O8", "space_group": "P-1", "property": "lattice thermal conductivity", "of": {"temperature_K": 600}, "method": {"name": "the phonons' Boltzmann equation with three-phonon, four-phonon and isotope scattering but none by spins, and wave-like tunnelling between branches, on forces from r²SCAN+U", "program": "The DFT code, phono3py 4.13 and FourPhonon 1.3, with our own scripts for the force constants", "known_error": "In our test of r²SCAN near 300 K on 7 crystals with such strongly damped phonons, it was typically a factor of 1.4 from the measured value, and mostly too low. None of those was a metal or a magnet, or held hydrogen."}, "notes": ["The crystal is taken as perfectly ordered, and any mixing of its elements on one kind of site, as in a solid solution, would usually lower the conductivity, and greatly if their masses differ widely.", "The conductivity is a mean over directions, for the perfect lattice as it is at 0 K, whether or not that survives to this temperature.", "The force constants were fitted to the forces in 70 randomly displaced supercells, with Born charges found by perturbation theory with PBEsol+U, on the crystal as relaxed in that, with a U of 3.5 eV on Fe and 6.2 eV on W.", "The forces are those of the antiferromagnetic state that was calculated, at 0 K. Heat that the spins carry is left out, and so is their scattering of phonons. That scattering would lower the lattice's part, above all where the spins are disordered. In our test at 300 K, MnF₂, MnO and MnTe, and NiO and Fe₂O₃ with a U, came out at 0.7 to 1.4 times their measured conductivities, but Cr₂O₃ at 3.4 times.", "The strongest bonds set the cubic forces' share, which says little of a loosely held atom.", "The carriers' medians are weighted by the heat that each mode carries, and that of the free path needn't be the product of the other two. These medians follow whichever modes still carry the heat, so more scattering can raise them.", "Branches are counted from the lowest at each wavevector.", "The phonons' mesh has 315 wavevectors, and a listed mode's share of the heat is that of all its equivalent wavevectors together. The modes nearest Γ also stand for the longer waves that the mesh misses, so their shares, and those of the lowest frequencies, depend on the mesh.", "Tunnelling between branches is in the conductivity, and is left out of the shares of the heat and of the medians.", "An element's sites are numbered in the order in which the structure lists them.", "The heat capacity and the diffusivity too are the vibrations' alone.", "Wavevectors q are in the reciprocal axes of the conventional cell.", "The values leave out spin–orbit coupling.", "The remaining notes are on the crystal's structure and ground state.", "The gap in r²SCAN+U may be too narrow, but a U on Mo or W can also open a gap in a crystal that is really a metal.", "The magnetic orders were compared without spin–orbit coupling, which is strong on W, and can change which is lowest.", "r²SCAN+U can choose the wrong magnetic order, or give one to a crystal that really has none."], "caution": "Some of these results are doubtful; see the notes after them.", "values": {"conductivity_W_per_m_K": 1.7, "conductivity_by_axis_W_per_m_K": {"a": 2.1, "b": 1.4, "c": 1.6}, "isotopically_pure_conductivity_W_per_m_K": 1.7, "conductivity_in_100_nm_grains_W_per_m_K": 1.6, "conductivity_by_axis_within_one_100_nm_grain_W_per_m_K": {"a": 1.9, "b": 1.3, "c": 1.5}, "frequency_below_which_heat_is_carried_in_100_nm_grains_cm-1": {"50%": 61, "90%": 407}, "percent_of_heat_by_the_lowest_three_branches_in_100_nm_grains": 54, "lattice_thermal_diffusivity_mm2_per_s": 0.54, "isochoric_heat_capacity_MJ_per_m3_K": 3.17, "heat_carriers": {"median_free_path_nm": 6.2, "median_speed_km_per_s": 2.3, "median_lifetime_ps": 2.8, "percent_of_heat_capacity_that_carries_half_the_heat": 0.86}, "frequency_below_which_heat_is_carried_cm-1": {"50%": 55, "90%": 363}, "percent_of_heat_by_frequency_cm-1": {"0 to 100": 74, "100 to 200": 9, "200 to 300": 6, "300 to 400": 3, "400 to 500": 2, "500 to 600": 1, "600 to 700": 3, "over 700": 3}, "percent_of_heat_by_branch": {"1": 20, "2": 23, "3": 17, "4": 7, "5": 5, "6": 1, "7 to 72": 27}, "modes_that_carry_the_most_heat": [{"branch": 3, "at": "q = (1/9, 0, 0)", "equivalent_wavevectors": 2, "frequency_cm-1": 43, "speed_km_per_s": 5.6, "lifetime_ps": 9.8, "percent_of_heat": 4.8}, {"branch": 3, "at": "q = (0, 0, 1/5)", "equivalent_wavevectors": 2, "frequency_cm-1": 38, "speed_km_per_s": 5.3, "lifetime_ps": 9.5, "percent_of_heat": 3.7}, {"branch": 2, "at": "q = (0, 1/7, 0)", "equivalent_wavevectors": 2, "frequency_cm-1": 23, "speed_km_per_s": 3.0, "lifetime_ps": 12, "percent_of_heat": 2.0}, {"branch": 1, "at": "q = (1/9, 0, 0)", "equivalent_wavevectors": 2, "frequency_cm-1": 20, "speed_km_per_s": 2.8, "lifetime_ps": 15, "percent_of_heat": 1.8}, {"branch": 2, "at": "q = (1/9, 0, 0)", "equivalent_wavevectors": 2, "frequency_cm-1": 22, "speed_km_per_s": 3.0, "lifetime_ps": 12, "percent_of_heat": 1.8}, {"branch": 3, "at": "q = (0, 1/7, 0)", "equivalent_wavevectors": 2, "frequency_cm-1": 38, "speed_km_per_s": 4.2, "lifetime_ps": 4.4, "percent_of_heat": 1.4}, {"branch": 2, "at": "q = (0, 0, 1/5)", "equivalent_wavevectors": 2, "frequency_cm-1": 19, "speed_km_per_s": 2.8, "lifetime_ps": 14, "percent_of_heat": 1.4}, {"branch": 1, "at": "q = (0, 1/7, −1/5)", "equivalent_wavevectors": 2, "frequency_cm-1": 27, "speed_km_per_s": 2.6, "lifetime_ps": 15, "percent_of_heat": 1.4}], "heat_capacity_weighted_anharmonic_linewidth_percent_of_frequency": 5.2, "cubic_forces_at_classical_thermal_displacements_percent_of_harmonic": 21, "four_phonon_percent_of_heat_carrying_phonons_scattering": 12, "tunnelling_percent_of_conductivity": 38}, "structure": {"cell": {"a": 5.047, "b": 5.713, "c": 10.049, "alpha": 90.96, "beta": 84.73, "gamma": 88.66}, "sites": [["Y", "2i", 0.229, 0.2067, 0.2613], ["Fe", "2i", 0.2507, 0.2018, 0.7348], ["W", "2i", 0.2456, 0.6812, 0.4898], ["W", "2i", 0.2497, 0.6807, 0.0063], ["O", "2i", 0.0237, 0.4429, 0.6217], ["O", "2i", 0.0447, 0.3905, 0.0951], ["O", "2i", 0.0811, 0.8706, 0.1331], ["O", "2i", 0.1275, 0.9134, 0.6157], ["O", "2i", 0.3998, 0.8778, 0.8884], ["O", "2i", 0.3913, 0.8725, 0.3526], ["O", "2i", 0.4548, 0.3865, 0.4036], ["O", "2i", 0.4667, 0.4089, 0.891]], "relaxed_in": "r²SCAN+U (U = 2.5 eV on Fe and 3 eV on W)", "starting_structure": "a calculated one from the Materials Project"}, "ground_state": {"method": "r²SCAN+U", "program": "dft", "energy_above_hull_meV_per_atom": 32, "magnetic_order": "antiferromagnetic"}, "notes_on_the_results": {"notes": ["Those differ slightly, which adds to the error of any difference between the runs, and can by itself fail a check.", "The conductivity would be 9% higher without four-phonon scattering, and unchanged in the relaxation-time approximation.", "Our own correction for the longest sound waves, which phono3py's mesh samples poorly, gives 9% of the conductivity.", "The grains' walls are taken to scatter every phonon. The conductivity in grains includes 0.65 W/(m K) of tunnelling, which was calculated again with the walls' scattering added to the modes' widths. The values by axis within one grain include tunnelling.", "Tunnelling isn't calculated again for the mean values without four-phonon scattering and with one isotope of each element, but is held at 0.65 W/(m K).", "By the fitted force constants, the lowest optical mode at Γ is 47 cm⁻¹, with 60% of its kinetic energy on W (42% on W2 and 18% on W1) and 26% on O (11% on O8); and the lowest mode of the waves that double the cell, at q = (0, 0, 1/2), is 32 cm⁻¹, moving the atoms mostly along b, with 50% of its kinetic energy on W (47% on W1), 20% on Y, 17% on O and 13% on Fe. Under 40 cm⁻¹ the fit can be off by tens of cm⁻¹, and can hide a weak instability. A mode can be low because its atoms are heavy, so these shares needn't show which atom is held most loosely.", "At 600 K its phonons are strongly damped. Heat then also shifts their frequencies, which is left out, and can change the value by a third or more.", "A separate calculation of its harmonic spectrum, by frozen waves, found no imaginary mode at its own wavevectors.", "The remaining notes are on the crystal's structure and ground state.", "A U works against bonds between atoms of Mo or W, and favours moments in their place. In this crystal, atoms of Mo or W have moments, and their polyhedra share edges or faces. Not all such neighbours really bond. But if these do, their moments, their couplings and the gap may be false, and a form with shorter bonds may be more stable. An oxide may also seem much more stable than it is: of 36 with such moments, the U lowered the energy above the hull in 28, and by over 100 meV per atom in 11."]}, "run_times": {"this_property": ["Drawing of randomly displaced supercells: 7 s on 4 vCPUs (AMD EPYC).", "r²SCAN+U single point, 61 runs (spin-polarised): from 1.8 min (144 atoms, 6 k-points) to 1.8 h (240 atoms, 6 k-points) on 16 vCPUs, summing to 9.2 h.", "r²SCAN+U single point (240 atoms, 4 k-points, spin-polarised): 10 min on 32 vCPUs (Intel Xeon).", "r²SCAN+U single point, 7 runs (240 atoms, spin-polarised): from 30 min (4 k-points) to 4.6 h (9 k-points) on 32 vCPUs, summing to 12 h.", "r²SCAN+U single point, 5 runs (spin-polarised): from 17 min (144 atoms, 3 k-points) to 4.4 h (192 atoms, 6 k-points) on 16 vCPUs, summing to 9.5 h.", "PBEsol+U single point, 3 runs (48 atoms, spin-polarised): from 14 s (16 k-points) to 75 s (80 k-points) on 16 vCPUs, summing to 1.8 min.", "PBEsol+U search for the lowest filling of the orbitals (48 atoms, 8 k-points, spin-polarised, light settings): 4.3 min on 16 vCPUs (Intel Xeon).", "PBEsol+U relaxation (48 atoms, 16 k-points, spin-polarised, 13 steps): 54 s on 16 vCPUs (AMD EPYC).", "PBEsol+U single point with band energies, 2 runs (48 atoms, 80 k-points, spin-polarised): 58 s (bands at 82 k-points) and 66 s (bands at 45 k-points) on 16 vCPUs.", "PBEsol+U DFPT permittivity and Born charges with their ground state (48 atoms, 48 k-points, 64-point k-mesh for the field's response in a reduced basis, spin-polarised): 19 min on 32 vCPUs (AMD EPYC).", "phono3py and FourPhonon, phonon Boltzmann transport with three-phonon scattering and randomly sampled four-phonon processes, after a fit of force constants to given forces (24 atoms, 315 three-phonon q-points): 21 min on 16 vCPUs (AMD EPYC).", "Together these used 712 vCPU-hours."]}}